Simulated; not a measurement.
{"formula": "YVRh2Sb2", "space_group": "Pmn2_1", "property": "relaxed structure and formation energy", "method": {"name": "r²SCAN", "program": "dft", "known_error": "On compounds other than oxides and halides in our tests, it missed measured formation enthalpies by 0.06 eV per atom and volumes by 1.6% on average. Its competing phases and elements may have used any of our builds. Put on one zero, their energies agreed within 0.13 meV per atom in nine of ten, but about one magnetic run in fifty ended in another state."}, "notes": ["A learned potential took the relaxation's first steps, and DFT finished it. No distortion of lower symmetry was looked for, except any that an order of spins or orbitals brings, so the crystal may be unstable against one.", "The values with spin–orbit coupling rest on a further run, with no atom moved. All the others leave it out.", "The hull is built from a list of measured and predicted phases of these elements, in the same method. Most of those were relaxed by a learned potential and then loosely by DFT, which in a few left the potential's cell as it was.", "In our tests the cohesive energies of 22 transition metals missed by 0.4 eV per atom on average, and a compound carries its elements' errors in proportion.", "A label such as Rh1 counts that element's sites, in the structure's order.", "Our list of phases has no other structure of this formula, so none was compared."], "caution": "Some of these results are doubtful; see the notes after them.", "structure": {"cell": {"a": 4.444, "b": 8.84, "c": 6.272}, "sites": [["Y", "2a", 0, 0.1236, 0], ["V", "2a", 0, 0.6173, 0.0228], ["Rh", "2a", 0, 0.3943, 0.2793], ["Rh", "2a", 0, 0.8377, 0.2289], ["Sb", "2a", 0, 0.1336, 0.4953], ["Sb", "2a", 0, 0.6213, 0.5372]], "relaxed_in": "r²SCAN", "before_relaxation": {"source": "a calculated one from the Open Quantum Materials Database", "space_group": "Pmn2_1", "cell": {"a": 4.459, "b": 8.844, "c": 6.296}, "sites": [["Y", "2a", 0, 0.1236, 0], ["V", "2a", 0, 0.6175, 0.0197], ["Rh", "2a", 0, 0.3938, 0.2773], ["Rh", "2a", 0, 0.8391, 0.229], ["Sb", "2a", 0, 0.1328, 0.4937], ["Sb", "2a", 0, 0.6213, 0.5366]]}}, "values": {"formation_energy_eV_per_atom": -0.805, "energy_above_hull_meV_per_atom": 0, "cohesive_energy_eV_per_atom": 4.93, "band_gap_eV": 0.49, "gap_is_direct": false, "least_direct_gap_eV": 0.86, "density_g_per_cm3": 7.94, "volume_Å3_per_atom": 20.53, "magnetic_order": "none", "formation_energy_with_spin_orbit_eV_per_atom": -0.802, "band_gap_with_spin_orbit_eV": 0.47, "least_direct_gap_with_spin_orbit_eV": 0.84, "dimensions_of_bonding": 3, "is_polar": true, "nearest_neighbours_Å": {"V–Rh": 2.34, "Rh–Sb": 2.58, "Y–Rh": 2.82}, "neighbours": {"Y": "4 Rh (2 at 2.82, 1 at 2.91 and 1 at 2.97 Å) and 6 Sb (1 at 3.11, 3 at 3.17 and 2 at 3.18 Å)", "V": "4 Rh (1 at 2.34, 1 at 2.54 and 2 at 2.70 Å) and 6 Sb at 3.05 to 3.23 Å", "Rh1": "3 V (1 at 2.54 and 2 at 2.70 Å), 4 Sb (1 at 2.58, 1 at 2.67 and 2 at 2.70 Å) and 1 Y at 2.97 Å", "Rh2": "1 V at 2.34 Å, 4 Sb (2 at 2.67, 1 at 2.72 and 1 at 3.10 Å) and 3 Y (2 at 2.82 and 1 at 2.91 Å)", "Sb1": "4 Rh (3 at 2.67 and 1 at 3.10 Å), 4 Y (1 at 3.11, 1 at 3.17 and 2 at 3.18 Å) and 2 V at 3.13 Å", "Sb2": "4 Rh (1 at 2.58, 2 at 2.70 and 1 at 2.72 Å), 4 V (1 at 3.05, 2 at 3.07 and 1 at 3.23 Å) and 2 Y at 3.17 Å"}, "shortest_distances_of_other_pairs_Å": {"Rh–Rh": 3.93}, "lowest_mixture_of_other_formulas": [{"formula": "Y4Rh7Sb6", "space_group": "Im-3m", "share_of_atoms": 0.551, "formation_energy_eV_per_atom": -0.958, "structure_is_from": "OQMD"}, {"formula": "V3Rh", "space_group": "Pm-3n", "share_of_atoms": 0.222, "formation_energy_eV_per_atom": -0.365, "structure_is_from": "the Materials Project"}, {"formula": "RhSb2", "space_group": "P2_1/c", "share_of_atoms": 0.153, "formation_energy_eV_per_atom": -0.505, "structure_is_from": "the Materials Project"}, {"formula": "YSb", "space_group": "Fm-3m", "share_of_atoms": 0.074, "formation_energy_eV_per_atom": -1.399, "structure_is_from": "the Materials Project"}], "energy_above_that_mixture_meV_per_atom": -16}, "notes_on_the_results": {"notes": ["With a gap as narrow as this crystal's, r²SCAN can put the wrong valley lowest, as it does in Ge.", "The formation energy is relative to hcp Y (ferromagnetic in r²SCAN, unlike the real metal; the moments lower that metal by about 40 meV per Y atom), bcc V, fcc Rh and rhombohedral Sb.", "No moments survive from a start with parallel spins.", "The band gap is indirect, from Γ to a point near k = (0.46, 0, 0). The least direct gap lies at Γ. Here k is in the reciprocal axes of the conventional cell.", "In r²SCAN, a gap as narrow as this crystal's is often half the real one, or less."]}, "run_times": {"relaxation_and_ground_state": ["The learned potential PET-OMat, first guess at the structure, which DFT may not use (12 atoms): 10 s on 4 vCPUs (AMD EPYC).", "r²SCAN single point, 4 runs (12 atoms): from 13 s (48 k-points) to 27 s (144 k-points) on 4 vCPUs (AMD EPYC), summing to 78 s.", "r²SCAN relaxation (12 atoms, 80 k-points, 6 steps): 14 s on 16 vCPUs (AMD EPYC).", "r²SCAN single point with band energies (12 atoms, 96 k-points, bands at 126 k-points): 21 s on 16 vCPUs (AMD EPYC).", "r²SCAN single point with band energies, 2 runs (12 atoms, 96 k-points): 17 s (bands at 6 k-points) and 25 s (bands at 21 k-points) on 4 vCPUs (AMD EPYC).", "r²SCAN+SOC single point with band energies (12 atoms, 48 k-points, bands at 15 k-points): 17 s on 16 vCPUs (AMD EPYC).", "Together these used 23 vCPU-minutes."]}}